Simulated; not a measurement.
{"formula": "CrIrTe", "space_group": "Cmcm", "property": "magnetic moments under pressure", "method": {"name": "r²SCAN+rVV10, from cells of slightly less and more volume with the shape and atoms relaxed, at 0 K", "program": "dft", "known_error": "In our tests of r²SCAN on three strongly magnetic metals, the net moment's fall with pressure was within 12% of the measured one in two of them, but three times too small in YFe₂, and in 29 crystals whose d ln m/d ln V was 1 or more, another meta-GGA found no magnetic order in half, and typically differed by a factor of two in the rest."}, "notes": ["Its molecules, chains or layers are only weakly bound to one another, so the modulus, and any slope per GPa, is rough.", "The values leave out spin–orbit coupling.", "The remaining notes are on the crystal's structure and ground state.", "r²SCAN+rVV10 can give a metal moments that are too large, or that the real one lacks, and can choose the wrong order."], "values": {"log_moment_slope_with_log_volume": 0.39, "hydrostatic_bulk_modulus_GPa": 38.6}, "structure": {"cell": {"a": 3.78, "b": 16.824, "c": 3.884}, "sites": [["Cr", "4c", 0, 0.0481, 0.25], ["Ir", "4c", 0, 0.4446, 0.25], ["Te", "4c", 0, 0.6632, 0.25]], "relaxed_in": "r²SCAN+rVV10", "starting_structure": "a calculated one from the Open Quantum Materials Database"}, "ground_state": {"method": "r²SCAN+rVV10", "program": "dft", "energy_above_hull_meV_per_atom": 84, "magnetic_order": "antiferromagnetic"}, "notes_on_the_results": {"notes": ["With 2% less and more volume (steps of 0.02 in ln V), and the shape and atoms relaxed, in the same magnetic order, the pressure changes by +0.88 and −0.66 GPa, which is a bulk modulus of 38.6 GPa. Each 1% of volume changes a by 0.11%, b by 0.80% and c by 0.09%.", "The integral of the spin density's size, which is 1.04 μB per atom, changes by −0.85% when squeezed and by +0.72% when stretched, so d ln m/d ln V is 0.39."]}, "run_times": {"this_property": ["r²SCAN+rVV10 relaxation in a fixed cell, 6 runs (6 atoms, 720 k-points, spin-polarised): from 19 s (1 step) to 45 s (5 steps) on 16 vCPUs (AMD EPYC), summing to 3.0 min."]}}